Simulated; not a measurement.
{"formula": "CaEu(OH)2Cl2", "space_group": "P3m1", "property": "magnetic ordering temperature, exchange couplings and magnons", "method": {"name": "r²SCAN+U (U = 5.4 eV on Eu) linear response, with a classical Monte Carlo", "program": "The DFT code and UppASD 6.0.2", "known_error": "It gave 0.5 to 2.9 times the measured one, and came within a quarter for none."}, "notes": ["These values belong to the calculated collinear order, which may well not be the real one, and another order would have others.", "The spins are turned slightly, with all the electrons free to relax, and the energy is mapped on E = −Σ J e·e over pairs of unit vectors, so a positive J favours parallel spins.", "The Curie–Weiss temperature is much rougher than an ordering temperature, and can have the wrong sign where couplings compete.", "A coupling's neighbours are the number of such pairs that an atom of its first site has, on average.", "With the same couplings, quantum spins S would have mean-field and Curie–Weiss temperatures (S + 1)/S times as large as these classical ones.", "The model leaves out the spins' dipolar energy, which matters where they order at a few kelvin.", "With a U the couplings and magnons may still be too strong. Classical spins order too low, which can hide that in the temperature.", "The remaining notes are on the crystal's structure and ground state.", "r²SCAN can make the volume of a compound of divalent Eu 5% too small.", "r²SCAN puts europium's filled 4f states too high, so the real gap may be much wider than r²SCAN's.", "r²SCAN can choose the wrong magnetic order, or give one to a crystal that really has none."], "caution": "Some of these results are doubtful; see the notes after them.", "values": {"curie_temperature_K": 5.0, "mean_field_temperature_K": 10, "curie_weiss_temperature_K": 10, "model_keeps_the_order": true, "magnon_bandwidth_meV": 1.1, "mean_spins_with_what_they_induce_μB": {"Eu": 7.0}, "chief_couplings": [{"pair": "Eu–Eu", "distance_Å": 3.99, "neighbours": 6, "J_meV": 0.44}]}, "structure": {"cell": {"a": 3.987, "c": 9.823}, "sites": [["Ca", "1a", 0, 0, 0], ["Eu", "1b", "1/3", "2/3", 0.5002], ["O", "1c", "2/3", "1/3", 0.4258], ["O", "1c", "2/3", "1/3", 0.9407], ["H", "1c", "2/3", "1/3", 0.3274], ["H", "1c", "2/3", "1/3", 0.8423], ["Cl", "1a", 0, 0, 0.695], ["Cl", "1b", "1/3", "2/3", 0.1814]], "relaxed_in": "r²SCAN", "starting_structure": "a calculated one from the Open Quantum Materials Database"}, "ground_state": {"method": "r²SCAN", "program": "dft", "energy_above_hull_meV_per_atom": 9, "magnetic_order": "ferromagnetic", "kind_of_order_is_decided_in_this_method": false}, "notes_on_the_results": {"notes": ["Europium's couplings are weak, so they can be sensitive to the PAW data, to the U, and to the orbitals on which that acts, which here are orthogonalised pseudo-atomic ones.", "In this calculation it is an insulator.", "All of one atom's couplings add up to: Eu +2.65 meV. The model fades them out between 7 and 14 Å, and each sum is of the faded ones, though the chief couplings are given whole.", "In the model this order is stable against every small turn, so no spiral, canting or other order lies lower.", "In one direction its order has next to no stiffness, since its layers or chains are hardly coupled or since couplings cancel, and a lone layer or chain of such spins never quite orders. So the Monte Carlo's figure is only an estimate: the temperature at which the order spreads across the finite sample that was simulated, or across one of its layers. Whether and where the real crystal orders would depend on its anisotropy and on quantum fluctuations, which are left out.", "The magnons are from linear spin-wave theory without anisotropy, and some spins twist almost freely, at least in one direction, so no stiffness is given for the long waves.", "The response is on a k-mesh of 144 points, with a smearing of 0.05 eV.", "The remaining notes are on the crystal's structure and ground state.", "The magnetic order is undecided, since the lowest states are too close to rank with confidence.", "The gap depends on the order: in r²SCAN and on the same k-points, another state, with opposed spins and no net moment, has a gap that is 0.07 eV wider."]}, "run_times": {"this_property": ["r²SCAN+U single point (8 atoms, 144 k-points, spin-polarised, light settings): 14 s on 4 vCPUs (Intel Xeon).", "r²SCAN+U single point with exchange couplings (8 atoms, 144 k-points, spin-polarised): 3.8 min on 4 vCPUs (Intel Xeon).", "UppASD, classical Heisenberg Monte Carlo temperature scan with the model's ground state and spin waves (1 spin and 40 couplings per cell, supercells of some thousands of spins): 79 s on 2 vCPUs (Intel Xeon).", "Together these used 19 vCPU-minutes."]}}